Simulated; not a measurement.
{"formula": "AuIr(SO4)2", "space_group": "C2/m", "property": "orbital make-up of the electronic states", "method": {"name": "r²SCAN, with Löwdin's projections of the states", "program": "our DFT code", "known_error": "In our tests on 61 crystals, our DFT code and VASP agreed within 0.05 eV on a centre and 1 point on a share nine times in ten, but another choice of orbitals often changes a share by 10 to 60% of itself, and typically moves a centre by 0.1 eV, or by 0.3 for an early metal's d and 0.7 for a metal's p."}, "notes": ["Our DFT code projects the states on free atoms' orbitals, made orthogonal by Löwdin's method, and our own script averages over energy, so counts and shares are approximate.", "A shell's centre is the mean energy of the middle 80% of its filled states, over all its element's atoms, and its marks are the means around their 10% and 90% points. Its count includes its share of the bonds, so a formally empty shell has one too.", "What a shell has below the lowest energy that is counted, as in the 2s bands of N, O and F, is left out, so its count can be short.", "Energies are from the valence-band top, and states are counted down to −12 eV. A shell may have gaps between its marks, so its centre is a mean and needn't be a level. Weight in a distant band can pull a mark far out, and the centre too.", "The shares of the highest filled and the lowest empty state are means over any states that are degenerate with them. Those within 0.3 eV can differ, since a flatter band nearby can outweigh that state.", "The rest of the states lies in shells that aren't named, such as most elements' outer s, or in no orbital, as between the atoms. Most metals' empty p shells aren't projected on, so their neighbours' counts and shares take in part of that weight.", "These states are calculated without spin–orbit coupling, which would split Au 5d and Ir 5d.", "The remaining notes are on the crystal's structure and ground state.", "In our tests on compounds of Rh, Ir, Pd, Pt or Au with oxygen or a halogen, the gap in r²SCAN was typically 30 to 50% narrower than HSE06's, which may itself be too wide."], "structure": {"cell": {"a": 8.089, "b": 5.212, "c": 8.106, "beta": 98.7}, "sites": [["Au", "2a", 0, 0, 0], ["Ir", "2c", 0, 0, 0.5], ["S", "4i", 0.3318, 0, 0.3065], ["O", "4i", 0.2337, 0, 0.14], ["O", "4i", 0.2393, 0, 0.45], ["O", "8j", 0.0581, 0.2684, 0.6836]], "relaxed_in": "r²SCAN", "starting_structure": "a calculated one from the Alexandria database"}, "values": {"filled_shells": {"Au 5d": {"electrons_per_atom": 9.6, "centre_eV": -1.65, "lower_mark_eV": -3.9, "upper_mark_eV": -1.0}, "Ir 5d": {"electrons_per_atom": 7.0, "centre_eV": -2.33, "lower_mark_eV": -7.8, "upper_mark_eV": -0.4}, "S 3p": {"electrons_per_atom": 1.2, "centre_eV": -8.59, "lower_mark_eV": -9.9, "upper_mark_eV": -4.5}, "O 2p": {"electrons_per_atom": 4.7, "centre_eV": -5.37, "lower_mark_eV": -9.4, "upper_mark_eV": -2.4}}, "shares_within_0.3_eV_of_the_valence_band_top_percent": {"Ir 5d": 56, "O 2p": 35, "Au 5d": 6, "the rest": 2}, "shares_within_0.3_eV_of_the_conduction_band_bottom_percent": {"Ir 5d": 56, "O 2p": 12, "S 3p": 6, "Au 5d": 1, "the rest": 26}, "shares_of_the_highest_filled_state_percent": {"Ir 5d": 52, "O 2p": 37, "Au 5d": 9, "the rest": 2}, "shares_of_the_lowest_empty_state_percent": {"Ir 5d": 54, "O 2p": 8, "S 3p": 7, "the rest": 30}}, "ground_state": {"method": "r²SCAN", "program": "our DFT code", "energy_above_hull_meV_per_atom": 68, "magnetic_order": "none"}, "run_times": {"this_property": ["Our DFT code, r²SCAN single point with density of states (12 atoms, 108 k-points, 1,183-point k-mesh for the density of states): 20 s on 16 vCPUs (AMD EPYC)."]}}